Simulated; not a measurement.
{"formula": "BaCl2", "space_group": "Fm-3m", "property": "lattice thermal conductivity", "of": {"temperature_K": 300}, "method": {"name": "the phonons' Boltzmann equation with three-phonon, four-phonon and isotope scattering, and wave-like tunnelling between branches, on forces from r²SCAN+rVV10", "program": "The DFT code, phono3py 4.13 and FourPhonon 1.3, with our own scripts for the force constants", "known_error": "In our test of r²SCAN near 300 K on 44 crystals that are bonded in three dimensions, it lay typically 13% above single crystals' measured values and 50% above polycrystals', and one in ten was off by a factor of 2."}, "notes": ["The conductivity is a mean over directions, for the perfect lattice as it is at 0 K, whether or not that survives to this temperature.", "The force constants were fitted to the forces in 70 randomly displaced supercells, with Born charges found by perturbation theory with r²SCAN.", "The strongest bonds set the cubic forces' share, which says little of a loosely held atom.", "The carriers' medians are weighted by the heat that each mode carries, and that of the free path needn't be the product of the other two. These medians follow whichever modes still carry the heat, so more scattering can raise them.", "Branches are counted from the lowest at each wavevector.", "The phonons' mesh has 4,913 wavevectors, and a listed mode's share of the heat is that of all its equivalent wavevectors together. The modes nearest Γ also stand for the longer waves that the mesh misses, so their shares, and those of the lowest frequencies, depend on the mesh.", "Tunnelling between branches is in the conductivity, and is left out of the shares of the heat and of the medians.", "Wavevectors q are in the reciprocal axes of the conventional cell.", "The remaining notes are on the crystal's structure and ground state.", "A real form can lie above another if it is made at high pressure or temperature. DFT can also misrank two forms, as r²SCAN puts rutile above anatase, and hcp Co above bcc.", "The gap of a halide in r²SCAN+rVV10 is typically 25 to 35% too narrow, by our tests."], "values": {"conductivity_W_per_m_K": 4.0, "isotopically_pure_conductivity_W_per_m_K": 4.0, "conductivity_in_100_nm_grains_W_per_m_K": 2.6, "frequency_below_which_heat_is_carried_in_100_nm_grains_cm-1": {"50%": 60, "90%": 143}, "percent_of_heat_by_the_lowest_three_branches_in_100_nm_grains": 74, "lattice_thermal_diffusivity_mm2_per_s": 3.2, "isochoric_heat_capacity_MJ_per_m3_K": 1.24, "heat_carriers": {"median_free_path_nm": 28, "median_speed_km_per_s": 2.0, "median_lifetime_ps": 13, "percent_of_heat_capacity_that_carries_half_the_heat": 1.6}, "frequency_below_which_heat_is_carried_cm-1": {"50%": 42, "90%": 136}, "percent_of_heat_by_frequency_cm-1": {"0 to 20": 23, "20 to 40": 26, "40 to 60": 17, "60 to 80": 10, "80 to 100": 5, "100 to 120": 3, "120 to 140": 7, "140 to 160": 6, "over 160": 2}, "percent_of_heat_by_branch": {"1": 20, "2": 30, "3": 33, "4": 3, "5": 5, "6": 6, "7 to 9": 3}, "modes_that_carry_the_most_heat": [{"branch": 3, "at": "q = (2/17, 0, 0)", "equivalent_wavevectors": 6, "frequency_cm-1": 22, "speed_km_per_s": 4.0, "lifetime_ps": 150, "percent_of_heat": 5.5}, {"branch": 1, "at": "q = (1/17, 1/17, 1/17)", "equivalent_wavevectors": 8, "frequency_cm-1": 10, "speed_km_per_s": 2.1, "lifetime_ps": 340, "percent_of_heat": 4.6}, {"branch": 2, "at": "q = (1/17, 1/17, 1/17)", "equivalent_wavevectors": 8, "frequency_cm-1": 10, "speed_km_per_s": 2.1, "lifetime_ps": 340, "percent_of_heat": 4.6}, {"branch": 3, "at": "q = (1/17, 1/17, 1/17)", "equivalent_wavevectors": 8, "frequency_cm-1": 17, "speed_km_per_s": 3.7, "lifetime_ps": 98, "percent_of_heat": 4.3}, {"branch": 3, "at": "q = (3/17, 1/17, 1/17)", "equivalent_wavevectors": 24, "frequency_cm-1": 34, "speed_km_per_s": 3.8, "lifetime_ps": 35, "percent_of_heat": 3.4}, {"branch": 3, "at": "q = (2/17, 2/17, 0)", "equivalent_wavevectors": 12, "frequency_cm-1": 28, "speed_km_per_s": 3.7, "lifetime_ps": 43, "percent_of_heat": 2.2}, {"branch": 2, "at": "q = (2/17, 2/17, 0)", "equivalent_wavevectors": 12, "frequency_cm-1": 17, "speed_km_per_s": 2.1, "lifetime_ps": 120, "percent_of_heat": 2.1}, {"branch": 2, "at": "q = (3/17, 3/17, 1/17)", "equivalent_wavevectors": 24, "frequency_cm-1": 25, "speed_km_per_s": 1.9, "lifetime_ps": 69, "percent_of_heat": 1.6}], "heat_capacity_weighted_anharmonic_linewidth_percent_of_frequency": 2.6, "cubic_forces_at_classical_thermal_displacements_percent_of_harmonic": 24, "four_phonon_percent_of_heat_carrying_phonons_scattering": 10, "tunnelling_percent_of_conductivity": 3}, "structure": {"cell": {"a": 7.291}, "sites": [["Ba", "4a", 0, 0, 0], ["Cl", "8c", 0.25, 0.25, 0.25]], "relaxed_in": "r²SCAN+rVV10", "starting_structure": "a measured one from the Crystallography Open Database"}, "ground_state": {"method": "r²SCAN+rVV10", "program": "dft", "energy_above_hull_meV_per_atom": 15, "magnetic_order": "none"}, "notes_on_the_results": {"notes": ["The conductivity would be 13% higher without four-phonon scattering, and 2% lower in the relaxation-time approximation.", "Our own correction for the longest sound waves, which phono3py's mesh samples poorly, gives 10% of the conductivity.", "The grains' walls are taken to scatter every phonon. The conductivity in grains includes 0.13 W/(m K) of tunnelling, which was calculated again with the walls' scattering added to the modes' widths.", "Tunnelling isn't calculated again for the mean values without four-phonon scattering and with one isotope of each element, but is held at 0.14 W/(m K).", "By the fitted force constants, the lowest optical mode at Γ is 135 cm⁻¹, with 66% of its kinetic energy on Cl and 34% on Ba; and the lowest mode of the waves that double the cell, at L, is 52 cm⁻¹, moving the atoms mostly across the wavevector, with 82% of its kinetic energy on Ba and 18% on Cl. A mode can be low because its atoms are heavy, so these shares needn't show which atom is held most loosely.", "A separate calculation of its harmonic spectrum, by frozen waves, found no imaginary mode at its own wavevectors.", "The remaining notes are on the crystal's structure and ground state.", "The crystal lies 15 meV per atom above another structure of this formula, a measured one (COD 1528836) in space group Pnma."]}, "run_times": {"this_property": ["Drawing of randomly displaced supercells: 1 s on 4 vCPUs (AMD EPYC).", "r²SCAN+rVV10 single point, 56 runs: from 10 s (18 atoms, 2×2×2 k-mesh) to 20 s (30 atoms, 6 k-points) on 4 vCPUs (AMD EPYC), summing to 14 min.", "r²SCAN+rVV10 single point, 18 runs: from 7 s (30 atoms, 2×2×2 k-mesh) to 10 s (27 atoms, 9 k-points) on 16 vCPUs (AMD EPYC), summing to 2.5 min.", "r²SCAN DFPT permittivity and Born charges with their ground state (3 atoms, 5×5×5 k-mesh, further k-points of its own for the field's response): 9 s on 4 vCPUs (AMD EPYC).", "phono3py and FourPhonon, phonon Boltzmann transport with three-phonon scattering and randomly sampled four-phonon processes, after a fit of force constants to given forces (3 atoms, 4,913 three-phonon q-points): 91 s on 16 vCPUs (AMD EPYC).", "Together these used 2.0 vCPU-hours."]}}